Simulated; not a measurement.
{"formula": "NaTiO(PO4)", "space_group": "P2_1/c", "property": "spin–orbit splittings at the band edges", "method": {"name": "r²SCAN with spin–orbit coupling", "program": "dft", "known_error": "In our tests on 11 semiconductors with no atom heavier than tellurium, r²SCAN's split-off energies were typically 5% under the measured ones (in Carrier and Wei, arXiv:cond-mat/0403409), while its gaps are usually too narrow, and its spin splittings have had only one test against measurement (Sakano et al., arXiv:1205.3005)."}, "notes": ["The bands, and so the gap, were made self-consistent with spin–orbit coupling, with no atom moved.", "The crystal has an inversion, which with time reversal keeps every level twofold, so no band's spins are split.", "Coordinates of k are in the reciprocal axes of the conventional cell.", "The remaining notes are on the crystal's structure and ground state.", "In a wide-gap oxide of Ti, V, Nb, Ta, Mo or W, the gap in r²SCAN is typically 0 to 15% below the measured edge of absorption, by our tests."], "caution": "The crystal's structure or ground state is in some doubt; see the notes after the results.", "values": {"r²SCAN_gap_without_the_coupling_eV": 3.61, "r²SCAN_gap_with_the_coupling_eV": 3.61, "valence_top_at": "near k = (0.35, 0.19, −0.1)", "conduction_bottom_at": "zone-boundary point k = (0.5, 0.5, 0)", "valence_spin_splitting_meV": 0, "valence_spin_splitting_coefficient_α_eV_Å": 0, "conduction_spin_splitting_meV": 0, "conduction_spin_splitting_coefficient_α_eV_Å": 0}, "structure": {"cell": {"a": 6.609, "b": 8.505, "c": 7.084, "beta": 115.03}, "sites": [["Na", "4e", 0.249, 0.0799, 0.231], ["Ti", "4e", 0.2518, 0.7433, 0.9851], ["P", "4e", 0.2496, 0.0701, 0.7493], ["O", "4e", 0.0647, 0.1776, 0.5969], ["O", "4e", 0.1582, 0.534, 0.3746], ["O", "4e", 0.2513, 0.681, 0.7509], ["O", "4e", 0.3456, 0.532, 0.1265], ["O", "4e", 0.4297, 0.1811, 0.8998]], "relaxed_in": "r²SCAN", "starting_structure": "a calculated one from the Materials Project"}, "ground_state": {"method": "r²SCAN", "program": "dft", "energy_above_hull_meV_per_atom": 0, "magnetic_order": "none"}, "notes_on_the_results": {"notes": ["Without the coupling, neither edge is a threefold level that lies clear of the other bands, so no split-off energy is given.", "The remaining notes are on the crystal's structure and ground state.", "Learned potentials relaxed some other structures of this formula and put them higher, and DFT didn't calculate them, so one may still be lower."]}, "run_times": {"this_property": ["r²SCAN+SOC single point with band energies (32 atoms, 24 k-points, with a search for the band edges over many further k-points): 27 s on 16 vCPUs (AMD EPYC)."]}}